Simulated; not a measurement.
{"property": "core-level binding energies and their shifts (XPS)", "surface": "Ru(0001), with a quarter layer of O in hcp hollows (2×2)", "species": "What this step leaves on the surface.", "step": "Dissociative adsorption, on Ru(0001), with a quarter layer of O in hcp hollows (2×2): Ru(EtCp)₂ dissociates at its bond to EtCp", "equation": "Ru(EtCp)₂ → Ru(EtCp)* + EtCp*", "notation": "A star marks what is bound to the surface. EtCp is ethylcyclopentadienyl.", "molecules": ["Ru(EtCp)₂, bis(ethylcyclopentadienyl)ruthenium"], "structure_from": "r²SCAN+rVV10 in our DFT code relaxed it, after a search with a learned potential. In that functional the step's energy is -1.89 eV, where a negative one is downhill. That doesn't show that the step occurs, and the product may have lower forms.", "series": ["Core levels after a step on several surfaces: Ru(EtCp)₂ dissociates at its bond to EtCp, changing the surface", "Core levels after a step on Ru(0001), with a quarter layer of O in hcp hollows (2×2): RuL₂ dissociates at its bond to L, changing the ligand L"], "slab": "The slab was cut from the bulk crystal, with 4 atomic layers. The lowest 2 are held at the bulk's places. Here its cell has 65 Ru, 4 O, 14 C and 18 H in all, on 1.01 nm², which makes 0.99 of the added species per nm².", "definition": "A binding energy is the energy that takes one electron out of that atom's core shell, with the other electrons relaxed and the nuclei held, as in the main line of an X-ray photoelectron spectrum (XPS). It counts from the Fermi level. For a shift from a gas, the clean face's work function is added. A shift is this line less the other, so that a positive one is a higher binding energy. Its initial-state part is the change in the depth of the shell's Kohn–Sham level without a hole, and its final-state part is the rest, which is negative where the hole is better screened. Satellites, multiplets and vibrations are left out.", "method": "Plane-wave PAW DFT in VASP 6.6.1, in r²SCAN, RPBE and PBEsol, all on that one structure, with a cutoff of 450 eV, real-space projectors, Gaussian smearing of 0.15 eV, a shifted 3×3 mesh, and the Coulomb kernel cut off across the vacuum. The PAW files are Ru, O, C and H. Each energy is the difference of two self-consistent total energies, with and without the hole (ΔSCF). The hole is spherical and has no spin, and the rest of the core is frozen. The runs have no spin. The electron goes to the Fermi level. Our own classical correction, for a charge and its mirror image with the calculated dipole, takes out the repulsion of the hole's periodic images. Charges are Bader's, from critic2, and count the hole's own. They're only a rough guide to a shift, since a hole makes its atom's basin swell, and the border between two atoms of one element moves easily. So a species' gain of Bader electrons overstates what the hole draws from the slab, most of all where its atom is bonded to the surface. A bond here is a distance within about 0.4 Å of the sum of two covalent radii.", "scale": "The calculation gives only differences, so each functional is made to match one measured line of each element, which no shift depends on: Ru 3d5/2 at 280 eV from the Fermi level in ruthenium (as given by the X-Ray Data Booklet); C 1s at 290.84 eV in CH4 gas (as given by Wang and Chong, 2025); O 1s at 539.9 eV in H2O gas (as given by Ozaki et al., 2016).", "known_errors": "Our lab check was on faces of metals, clean and with atoms or small molecules. r²SCAN missed 19 measured shifts of the substrate's own top atoms by 0.07 eV on average, or 20% of their mean size (RPBE by 0.06 eV and PBEsol by 0.06 eV), and by 0.1 at most, and had the right sign in 15 of the 15 of 0.2 eV or more. It missed 34 binding energies by 0.20 eV on average, or 0.05% (RPBE by 0.26 eV and PBEsol by 0.27 eV), and by 0.7 at most. In a change of those from one species or surface to another it missed by 0.29 eV, or 23% of the changes' mean size. That met our own marks. It had no case like this one, with such a species on this sort of substrate, so these values' errors may be larger. A transition metal's own line in a compound is less sure: r²SCAN missed 6 measured shifts of Ti, Cr, Fe and Co between gases by 0.45 eV on average, or 18% (HSE06 by 0.30 eV). On the molecules by which we chose the PAW files, r²SCAN's shifts differed on average from those of all-electron PySCF, whose whole core relaxes, by 0.34 eV for Ru (5%; 3 molecules; 0.07 eV in the final-state part alone), 0.05 eV for C (1%; 10 molecules; 0.03 eV in the final-state part alone) and 0.03 eV for O (2%; 8 molecules; 0.05 eV in the final-state part alone). In tests on Al, Cu or Ru, a line moved by 0.02 eV on average and 0.07 at most with the holes twice as far apart, at the same coverage (6 holes, in PBEsol); by 0.01 eV on average and 0.02 at most with a finer k-mesh (6 holes, in PBEsol); by 0.04 eV on average and 0.14 at most with a cutoff of 600 eV and exact projectors (6 holes, in r²SCAN). At the top of a tall species the holes' distance moved one by 0.11 eV. No thicker slab of a metal was tested. No shift of a surface species from a free molecule was checked against measurements, and such a one also has the error of the face's vacuum level. The lines are for this coverage, and include the field of the species in the other cells. In three PBEsol tests outside metals, a quarter of the coverage moved a line by 0.14 to 0.37 eV, or 14 to 27% of the species' change to the vacuum level. A line also depends on its structure: bonds 0.02 Å shorter moved one molecule's Hf 4f by 0.22 eV.", "not_calculated": "The lines of 2 further sorts of atom in or beside the species.", "substrate": {"about": "Its own lines are of a hole in a supercell of 96 atoms of the bulk crystal, at the slab's calculated lattice. The scales' crystals have lattices of their own, so even a pure metal's line can differ a little from the one that sets its scale.", "binding_energy_eV": {"Ru 3d5/2": {"r²SCAN": 279.99, "RPBE": 280.0, "PBEsol": 279.99}}, "clean_face's_work_function_eV": {"r²SCAN": 5.21, "RPBE": 5.02, "PBEsol": 5.3}, "work_function_with_the_species_in_r²SCAN_eV": 3.52}, "lines": [{"line": "Ru 3d5/2", "atom": "Ru1", "which_is": "Ru in C7H9Ru, bonded to 5 C, and to O and 4 Ru of the surface", "atoms_like_it_with_itself": 1, "bond_lengths_ang": {"C": [2.14, 2.15, 2.16, 2.19, 2.19], "surface O": [2.28], "surface Ru": [2.4, 2.77, 2.98, 3.31]}, "height_over_the_clean_face's_outermost_heavy_atom_ang": 1.0, "binding_energy_eV": {"r²SCAN": 279.97, "RPBE": 279.92, "PBEsol": 279.91}, "shifts": [{"from": "the substrate's own line", "eV": {"r²SCAN": -0.02, "RPBE": -0.07, "PBEsol": -0.08}, "initial-state_part_in_r²SCAN_eV": -0.25, "final-state_part_in_r²SCAN_eV": 0.23}, {"from": "free Ru(EtCp)2's Ru bonded to 10 C", "eV": {"r²SCAN": -0.3, "RPBE": -0.43, "PBEsol": -0.21}, "initial-state_part_in_r²SCAN_eV": 2.54, "final-state_part_in_r²SCAN_eV": -2.84}], "in_r²SCAN": {"bader_charge_without_and_with_the_hole_e": [0.47, 0.14], "species'_gain_of_bader_electrons_with_the_hole": 1.14, "correction_for_the_hole's_images_already_included_eV": 0.0}}, {"line": "C 1s", "atom": "C2", "which_is": "C in C7H9, bonded to H and 2 C, and to Ru of the surface", "atoms_like_it_with_itself": 1, "bond_lengths_ang": {"H": [1.08], "C": [1.46, 1.46], "surface Ru": [2.15]}, "height_over_the_clean_face's_outermost_heavy_atom_ang": 1.1, "binding_energy_eV": {"r²SCAN": 283.65, "RPBE": 283.71, "PBEsol": 283.81}, "shifts": [{"from": "free Ru(EtCp)2's C bonded to H, 2 C and Ru (the mean of 4 such atoms, at 289.77 eV in r²SCAN)", "eV": {"r²SCAN": -0.9, "RPBE": -0.96, "PBEsol": -0.79}, "initial-state_part_in_r²SCAN_eV": 1.45, "final-state_part_in_r²SCAN_eV": -2.35}], "in_r²SCAN": {"bader_charge_without_and_with_the_hole_e": [-0.09, -1.15], "species'_gain_of_bader_electrons_with_the_hole": 0.9, "correction_for_the_hole's_images_already_included_eV": 0.0}}, {"line": "C 1s", "atom": "C3", "which_is": "C in C7H9, bonded to H and 2 C, and to Ru of the surface", "atoms_like_it_with_itself": 3, "bond_lengths_ang": {"H": [1.08], "C": [1.43, 1.45], "surface Ru": [2.23]}, "height_over_the_clean_face's_outermost_heavy_atom_ang": 1.1, "binding_energy_eV": {"r²SCAN": 284.08, "RPBE": 284.11, "PBEsol": 284.2}, "shifts": [{"from": "free Ru(EtCp)2's C bonded to H, 2 C and Ru (the weighted mean of 8 such atoms, at 289.83 eV in r²SCAN, which lie from 289.76 to 289.88)", "eV": {"r²SCAN": -0.54, "RPBE": -0.63, "PBEsol": -0.47}, "initial-state_part_in_r²SCAN_eV": 1.82, "final-state_part_in_r²SCAN_eV": -2.36}], "in_r²SCAN": {"bader_charge_without_and_with_the_hole_e": [-0.15, -1.2], "species'_gain_of_bader_electrons_with_the_hole": 0.87, "range_of_the_like_atoms'_initial-state_shifts_from_this_one_eV": [-0.05, 0.03], "correction_for_the_hole's_images_already_included_eV": 0.0}}, {"line": "C 1s", "atom": "C4", "which_is": "C in C7H9, bonded to 3 C, and to Ru of the surface", "atoms_like_it_with_itself": 1, "bond_lengths_ang": {"C": [1.43, 1.46, 1.5], "surface Ru": [2.28]}, "height_over_the_clean_face's_outermost_heavy_atom_ang": 1.2, "binding_energy_eV": {"r²SCAN": 284.3, "RPBE": 284.32, "PBEsol": 284.45}, "shifts": [{"from": "free Ru(EtCp)2's C bonded to 3 C and Ru", "eV": {"r²SCAN": -0.44, "RPBE": -0.54, "PBEsol": -0.38}, "initial-state_part_in_r²SCAN_eV": 1.94, "final-state_part_in_r²SCAN_eV": -2.38}], "in_r²SCAN": {"bader_charge_without_and_with_the_hole_e": [-0.12, -1.16], "species'_gain_of_bader_electrons_with_the_hole": 0.89, "correction_for_the_hole's_images_already_included_eV": 0.0}}, {"line": "C 1s", "atom": "C5", "which_is": "C in C7H9Ru, bonded to H, 2 C and Ru", "atoms_like_it_with_itself": 4, "bond_lengths_ang": {"H": [1.08], "C": [1.43, 1.44], "Ru": [2.14]}, "height_over_the_clean_face's_outermost_heavy_atom_ang": 2.2, "binding_energy_eV": {"r²SCAN": 284.81, "RPBE": 284.79, "PBEsol": 284.85}, "shifts": [{"from": "free Ru(EtCp)2's C bonded to H, 2 C and Ru (the mean of 4 such atoms, at 289.87 eV in r²SCAN)", "eV": {"r²SCAN": 0.16, "RPBE": 0.01, "PBEsol": 0.15}, "initial-state_part_in_r²SCAN_eV": 2.21, "final-state_part_in_r²SCAN_eV": -2.05}], "in_r²SCAN": {"bader_charge_without_and_with_the_hole_e": [-0.11, -1.21], "species'_gain_of_bader_electrons_with_the_hole": 0.85, "range_of_the_like_atoms'_initial-state_shifts_from_this_one_eV": [-0.06, 0.02], "correction_for_the_hole's_images_already_included_eV": -0.01}}, {"line": "C 1s", "atom": "C6", "which_is": "C in C7H9Ru, bonded to 3 C and Ru", "atoms_like_it_with_itself": 1, "bond_lengths_ang": {"C": [1.43, 1.44, 1.5], "Ru": [2.19]}, "height_over_the_clean_face's_outermost_heavy_atom_ang": 3.0, "binding_energy_eV": {"r²SCAN": 284.91, "RPBE": 284.87, "PBEsol": 284.97}, "shifts": [{"from": "free Ru(EtCp)2's C bonded to 3 C and Ru", "eV": {"r²SCAN": 0.16, "RPBE": 0.01, "PBEsol": 0.15}, "initial-state_part_in_r²SCAN_eV": 2.24, "final-state_part_in_r²SCAN_eV": -2.08}], "in_r²SCAN": {"bader_charge_without_and_with_the_hole_e": [-0.1, -1.19], "species'_gain_of_bader_electrons_with_the_hole": 0.9, "correction_for_the_hole's_images_already_included_eV": -0.02}}, {"line": "C 1s", "atom": "C7", "which_is": "C in C7H9, bonded to 2 H and 2 C", "atoms_like_it_with_itself": 1, "bond_lengths_ang": {"H": [1.09, 1.11], "C": [1.5, 1.53]}, "height_over_the_clean_face's_outermost_heavy_atom_ang": 1.7, "binding_energy_eV": {"r²SCAN": 284.88, "RPBE": 284.85, "PBEsol": 284.8}, "shifts": [{"from": "free Ru(EtCp)2's C bonded to 2 H and 2 C", "eV": {"r²SCAN": -0.35, "RPBE": -0.49, "PBEsol": -0.37}, "initial-state_part_in_r²SCAN_eV": 1.78, "final-state_part_in_r²SCAN_eV": -2.13}], "in_r²SCAN": {"bader_charge_without_and_with_the_hole_e": [0.03, -1.08], "species'_gain_of_bader_electrons_with_the_hole": 0.65, "correction_for_the_hole's_images_already_included_eV": -0.03}}, {"line": "C 1s", "atom": "C8", "which_is": "C in C7H9Ru, bonded to 3 H and C", "atoms_like_it_with_itself": 1, "bond_lengths_ang": {"H": [1.09, 1.09, 1.09], "C": [1.53]}, "height_over_the_clean_face's_outermost_heavy_atom_ang": 2.6, "binding_energy_eV": {"r²SCAN": 284.95, "RPBE": 284.95, "PBEsol": 284.82}, "shifts": [{"from": "free Ru(EtCp)2's C bonded to 3 H and C", "eV": {"r²SCAN": -0.12, "RPBE": -0.25, "PBEsol": -0.16}, "initial-state_part_in_r²SCAN_eV": 1.63, "final-state_part_in_r²SCAN_eV": -1.75}], "in_r²SCAN": {"bader_charge_without_and_with_the_hole_e": [0.0, -1.13], "species'_gain_of_bader_electrons_with_the_hole": 0.63, "correction_for_the_hole's_images_already_included_eV": -0.07}}, {"line": "C 1s", "atom": "C9", "which_is": "C in C7H9, bonded to 3 H and C", "atoms_like_it_with_itself": 1, "bond_lengths_ang": {"H": [1.09, 1.09, 1.09], "C": [1.53]}, "height_over_the_clean_face's_outermost_heavy_atom_ang": 3.2, "doubt": "With a hole in every cell the work function is under 2 eV, so the species probably draws too many electrons. In one such test, putting the holes twice as far apart cut those by 30%, and the line by 0.11 eV.", "binding_energy_eV": {"r²SCAN": 285.31, "RPBE": 285.34, "PBEsol": 285.22}, "shifts": [{"from": "free Ru(EtCp)2's C bonded to 3 H and C", "eV": {"r²SCAN": 0.24, "RPBE": 0.14, "PBEsol": 0.24}, "initial-state_part_in_r²SCAN_eV": 1.85, "final-state_part_in_r²SCAN_eV": -1.61}], "in_r²SCAN": {"bader_charge_without_and_with_the_hole_e": [0.02, -1.08], "species'_gain_of_bader_electrons_with_the_hole": 0.72, "correction_for_the_hole's_images_already_included_eV": -0.13}}, {"line": "Ru 3d5/2", "atom": "Ru10", "which_is": "surface Ru bonded to O and 9 Ru, and to 2 C of the species", "atoms_like_it_with_itself": 2, "bond_lengths_ang": {"O": [2.07], "Ru": "2.68 to 2.82", "species C": [2.22, 2.23]}, "height_over_the_clean_face's_outermost_heavy_atom_ang": -0.9, "binding_energy_eV": {"r²SCAN": 280.09, "RPBE": 280.1, "PBEsol": 280.09}, "shifts": [{"from": "the substrate's own line", "eV": {"r²SCAN": 0.1, "RPBE": 0.1, "PBEsol": 0.1}, "initial-state_part_in_r²SCAN_eV": 0.07, "final-state_part_in_r²SCAN_eV": 0.03}], "in_r²SCAN": {"bader_charge_without_and_with_the_hole_e": [0.29, -0.03], "correction_for_the_hole's_images_already_included_eV": 0.0}}, {"line": "O 1s", "atom": "O11", "which_is": "surface O bonded to 3 Ru, and to Ru of the species", "atoms_like_it_with_itself": 1, "bond_lengths_ang": {"Ru": [1.99, 2.04, 2.13], "species Ru": [2.28]}, "height_over_the_clean_face's_outermost_heavy_atom_ang": 0.1, "binding_energy_eV": {"r²SCAN": 530.46, "RPBE": 530.56, "PBEsol": 530.82}, "in_r²SCAN": {"bader_charge_without_and_with_the_hole_e": [-0.92, -0.69], "correction_for_the_hole's_images_already_included_eV": 0.0}}, {"line": "Ru 3d5/2", "atom": "Ru12", "which_is": "surface Ru bonded to O and 9 Ru, and to C of the species", "atoms_like_it_with_itself": 1, "bond_lengths_ang": {"O": [2.13], "Ru": "2.68 to 2.82", "species C": [2.15]}, "height_over_the_clean_face's_outermost_heavy_atom_ang": -1.0, "binding_energy_eV": {"r²SCAN": 279.91, "RPBE": 279.92, "PBEsol": 279.92}, "shifts": [{"from": "the substrate's own line", "eV": {"r²SCAN": -0.09, "RPBE": -0.08, "PBEsol": -0.07}, "initial-state_part_in_r²SCAN_eV": -0.03, "final-state_part_in_r²SCAN_eV": -0.06}], "in_r²SCAN": {"bader_charge_without_and_with_the_hole_e": [0.27, -0.05], "correction_for_the_hole's_images_already_included_eV": 0.0}}, {"line": "Ru 3d5/2", "atom": "Ru13", "which_is": "surface Ru bonded to O and 9 Ru, and to Ru of the species", "atoms_like_it_with_itself": 3, "bond_lengths_ang": {"O": [1.97], "Ru": "2.53 to 2.90", "species Ru": [2.98]}, "height_over_the_clean_face's_outermost_heavy_atom_ang": -1.1, "binding_energy_eV": {"r²SCAN": 280.17, "RPBE": 280.15, "PBEsol": 280.15}, "shifts": [{"from": "the substrate's own line", "eV": {"r²SCAN": 0.17, "RPBE": 0.15, "PBEsol": 0.16}, "initial-state_part_in_r²SCAN_eV": 0.2, "final-state_part_in_r²SCAN_eV": -0.03}], "in_r²SCAN": {"bader_charge_without_and_with_the_hole_e": [0.23, -0.08], "range_of_the_like_atoms'_initial-state_shifts_from_this_one_eV": [0.0, 0.11], "correction_for_the_hole's_images_already_included_eV": 0.0}}], "agreement_of_the_functionals": {"shifts_whose_sign_they_agree_on": 8, "shifts_whose_sign_they_disagree_on": 0, "other_shifts_within_0.1_eV_of_zero_in_one_or_more": 5, "their_mean_span": "0.12 eV, or 42% of the shifts' mean size"}, "clean_face's_top_atoms'_binding_energies_in_r²SCAN_eV": ["O bonded to 3 Ru, 0.0 Å deep: 530.12", "Ru bonded to O and 9 Ru, 1.1 Å deep: 280.10", "Ru bonded to 9 Ru, 1.2 Å deep: 279.49", "Ru bonded to 12 Ru, 3.2 Å deep: 280.20"], "structure": {"about": "In Å, with z along the outward normal. The atoms with lines are numbered, and the rest of the species and the slab's nearest atoms follow.", "cell_ang": [[10.788, 0.0, 0.0], [-5.394, 9.343, 0.0], [0.0, 0.0, 22.0]], "atoms": ["Ru1 0.00 0.00 0.00", "C2 3.70 0.25 0.12", "C3 5.31 -1.45 0.18", "C4 5.02 0.88 0.19", "C5 -1.35 -1.07 1.27", "C6 -0.13 0.75 2.05", "C7 5.15 2.27 0.75", "C8 -0.40 3.24 1.60", "C9 4.80 2.31 2.24", "Ru10 4.56 -1.75 -1.89", "O11 1.57 1.40 -0.88", "Ru12 3.21 0.57 -1.96", "Ru13 -2.07 0.56 -2.07", "C 5.99 -0.17 0.20", "C 3.90 -1.20 0.15", "H 2.86 0.70 0.63", "H 6.16 2.65 0.60", "H 4.47 2.95 0.21", "H 4.88 3.33 2.62", "H 5.48 1.68 2.81", "H 3.78 1.96 2.42", "H 7.01 -0.05 0.53", "H 5.77 -2.37 0.50", "H 3.15 -1.91 0.47", "C 0.73 -0.40 2.02", "C 0.25 2.14 2.44", "C -1.42 0.32 1.59", "C -0.01 -1.52 1.53", "H 1.77 -0.40 2.30", "H -0.01 2.29 3.50", "H 1.34 2.23 2.38", "H -1.49 3.18 1.62", "H -0.08 3.16 0.55", "H -0.11 4.22 1.96", "H -2.27 0.97 1.46", "H -2.15 -1.70 0.89", "H 0.36 -2.52 1.36", "O -3.34 1.55 -0.94", "Ru 0.45 0.56 -2.29", "Ru 1.83 3.01 -2.10", "O 4.51 -3.58 -0.94", "Ru 5.90 0.59 -1.89", "Ru 4.54 2.94 -2.17", "Ru -0.83 -1.65 -2.06", "Ru -2.19 -0.95 -4.18", "Ru -0.89 1.36 -4.25", "Ru -0.85 2.93 -2.22", "Ru 3.22 -0.94 -4.17", "Ru 4.53 1.33 -4.16", "Ru 1.82 -1.73 -2.16", "Ru 7.27 -1.75 -2.17", "O 9.92 -3.34 -0.93", "Ru 5.86 -0.94 -4.16", "Ru -3.57 1.37 -4.22", "Ru 4.54 -3.29 -4.23", "Ru 5.98 -4.15 -2.11", "Ru 1.88 1.40 -4.27", "Ru 3.09 -4.14 -2.13", "Ru -3.54 3.06 -2.14", "Ru 8.50 -4.12 -2.09", "Ru 0.56 -4.12 -2.10"]}, "run_times": ["the ground state of a slab in VASP, in PBEsol and then RPBE and then r²SCAN (101 atoms): 1,953 s on 16 vCPUs (Intel Xeon).", "a core hole of a slab in VASP, in PBEsol and then RPBE and then r²SCAN, 13 runs (101 atoms): 1,419 to 4,064 s each on 16 vCPUs (AMD EPYC, Intel Xeon)."]}